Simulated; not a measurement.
{"formula": "CaLaFeTiO6", "space_group": "Pc", "property": "relaxed structure and formation energy", "method": {"name": "r²SCAN+U (U = 2.5 eV on Fe and 1.4 eV on Ti)", "program": "dft", "known_error": "On oxides and halides with a U in our tests, it missed measured formation enthalpies by 0.03 eV per atom and volumes by 1% on average. Its competing phases and elements may have used any of our builds. Put on one zero, their energies agreed within 0.13 meV per atom in nine of ten, but about one magnetic run in fifty ended in another state."}, "notes": ["A learned potential took the relaxation's first steps, and DFT finished it. No distortion of lower symmetry was looked for, except any that an order of spins or orbitals brings, so the crystal may be unstable against one.", "The hull is built from a list of measured and predicted phases of these elements, in the same method. Most of those were relaxed by a learned potential and then loosely by DFT, which in a few left the potential's cell as it was.", "The energies of the metals with a U, and of O₂, F₂ and Cl₂, each have a shift that is fitted to measured formation enthalpies.", "A label such as O1 counts that element's sites, in the structure's order.", "The formation energy is relative to fcc Ca, double hcp La, Fe's fitted energy, Ti's fitted energy and O₂'s fitted energy.", "Our list of phases has no other structure of this formula, so none was compared.", "The relaxed crystal is itself among the listed phases, one from the Materials Project.", "Its gap is called direct or indirect in the zone of the magnetic cell, which is twice as large as the crystal's primitive cell and folds its bands.", "In our tests on oxides, the gap in r²SCAN with a U missed measured ones by 0.5 eV on average, and was about as often too wide as too narrow.", "r²SCAN+U can choose the wrong magnetic order, or give one to a crystal that really has none."], "structure": {"cell": {"a": 5.474, "b": 5.533, "c": 9.497, "beta": 125.18}, "sites": [["Ca", "2a", 0, 0.2071, 0], ["La", "2a", 0.4849, 0.2808, 0.5007], ["Fe", "2a", 0.7397, 0.2508, 0.2497], ["Ti", "2a", 0.2419, 0.2497, 0.7516], ["O", "2a", 0.0672, 0.0318, 0.2889], ["O", "2a", 0.4032, 0.4649, 0.2071], ["O", "2a", 0.4827, 0.0372, 0.7122], ["O", "2a", 0.5682, 0.2658, 0.9963], ["O", "2a", 0.9227, 0.2293, 0.5038], ["O", "2a", 0.9966, 0.456, 0.7921]], "relaxed_in": "r²SCAN+U (U = 2.5 eV on Fe and 1.4 eV on Ti)", "before_relaxation": {"source": "a calculated one from the Materials Project", "space_group": "Pc", "cell": {"a": 5.507, "b": 5.578, "c": 9.559, "beta": 125.15}, "sites": [["Ca", "2a", 0, 0.2067, 0], ["La", "2a", 0.4826, 0.2844, 0.5007], ["Fe", "2a", 0.7389, 0.2503, 0.2498], ["Ti", "2a", 0.2407, 0.2493, 0.7516], ["O", "2a", 0.0691, 0.0327, 0.2915], ["O", "2a", 0.4005, 0.466, 0.2053], ["O", "2a", 0.4791, 0.0377, 0.7089], ["O", "2a", 0.5687, 0.2689, 0.9956], ["O", "2a", 0.9159, 0.2281, 0.5034], ["O", "2a", 0.997, 0.4565, 0.7927]]}}, "values": {"formation_energy_eV_per_atom": -3.139, "energy_above_hull_meV_per_atom": 13, "band_gap_eV": 2.54, "gap_is_direct": false, "least_direct_gap_eV": 2.58, "density_g_per_cm3": 5.35, "volume_Å3_per_atom": 11.76, "magnetic_order": "antiferromagnetic", "kind_of_order_is_decided_in_this_method": true, "net_moment_μB_per_formula_unit": 0.0, "dimensions_of_bonding": 3, "is_polar": true, "nearest_neighbours_Å": {"Ti–O": 1.95, "Fe–O": 2.01, "Ca–O": 2.37, "La–O": 2.4}, "neighbours": {"Ca": "8 O at 2.37 to 2.73 Å [2 more O at 3.15 Å]", "La": "10 O at 2.40 to 3.11 Å [2 more O at 3.25 Å]", "Fe": "6 O (2 at 2.01, 2 at 2.02 and 2 at 2.03 Å) [FeO₆ octahedron]", "Ti": "6 O (1 at 1.95, 3 at 1.96 and 2 at 1.97 Å) [TiO₆ octahedron]", "O1 and O3": "1 Ti at 1.96 Å, 1 Fe at 2.01 to 2.02 Å (Ti–O–Fe 157°), 1 La at 2.42 Å and 2 Ca at 2.60 to 2.73 Å", "O2 and O6": "1 Ti at 1.96 to 1.97 Å, 1 Fe at 2.03 Å (Ti–O–Fe 153 to 154°), 1 Ca at 2.40 Å and 2 La at 2.65 to 2.75 Å", "O4": "1 Ti at 1.95 Å, 1 Fe at 2.02 Å (Ti–O–Fe 153°), 1 Ca at 2.37 Å and 2 La at 2.55 and 3.06 Å", "O5": "1 Ti at 1.97 Å, 1 Fe at 2.01 Å (Ti–O–Fe 156°), 1 La at 2.40 Å and 1 Ca at 2.45 Å"}, "shortest_distances_of_other_pairs_Å": {"Ca–Fe": 3.19, "Ca–Ti": 3.19, "La–Fe": 3.23, "La–Ti": 3.24, "Ca–La": 3.78, "Fe–Ti": 3.87}, "lowest_mixture_of_other_formulas": [{"formula": "CaTiO3", "space_group": "Pnma", "share_of_atoms": 0.5, "formation_energy_eV_per_atom": -3.455, "structure_is_from": "the Materials Project"}, {"formula": "LaFeO3", "space_group": "Pnma", "share_of_atoms": 0.5, "formation_energy_eV_per_atom": -2.848, "structure_is_from": "the Materials Project"}], "energy_above_that_mixture_meV_per_atom": 13}, "notes_on_the_results": {"notes": ["Through its 8 O, Ca shares faces with 1 La, 1 Fe and 1 Ti, edges with 4 La, 2 Fe and 2 Ti, and corners with 4 Ca, 1 La, 1 Fe and 1 Ti. Through its 10 O, La shares faces with 1 Ca, 2 Fe and 2 Ti, edges with 4 Ca, 2 Fe and 2 Ti, and corners with 1 Ca and 8 La. Through its 6 O, Fe shares faces with 1 Ca and 2 La, edges with 2 Ca and 2 La, and corners with 1 Ca and 6 Ti. Through its 6 O, Ti shares faces with 1 Ca and 2 La, edges with 2 Ca and 2 La, and corners with 1 Ca and 6 Fe.", "Occupations of the d shells' natural orbitals, out of 1 for each spin, with U = 2.5 eV on Fe and 1.4 eV on Ti: Fe, majority 1.00 × 3, 0.99 × 2 and minority 0.25 × 2, 0.10 × 2, 0.09; Ti, 0.29 × 2, 0.18, 0.17 × 2 in both spins."]}, "run_times": {"relaxation_and_ground_state": ["The learned potential PET-OMat, first guess at the structure, which DFT may not use (20 atoms): 9 s on 4 vCPUs (AMD EPYC).", "r²SCAN+U single point, 8 runs (20 atoms): from 19 s (36 k-points, light settings) to 48 s (36 k-points, spin-polarised) on 4 vCPUs (AMD EPYC), summing to 4.2 min.", "r²SCAN+U single point, 15 runs (spin-polarised): from 14 s (20 atoms, 36 k-points, light settings) to 2.9 min (40 atoms, 96 k-points) on 16 vCPUs (AMD EPYC), summing to 10 min.", "r²SCAN+U relaxation, 2 runs (20 atoms, 36 k-points, spin-polarised, 6 steps): 23 to 39 s each on 16 vCPUs (AMD EPYC).", "r²SCAN+U search for the lowest filling of the orbitals (20 atoms, 12 k-points, spin-polarised, light settings): 52 s on 4 vCPUs (AMD EPYC).", "r²SCAN+U single point with band energies, 2 runs (40 atoms, 96 k-points, spin-polarised): 2.0 min (bands at 22 k-points) and 3.4 min (bands at 72 k-points) on 16 vCPUs (AMD EPYC).", "Together these used 4.8 vCPU-hours."]}}